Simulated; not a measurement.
{"formula": "V6Cr2Ga", "space_group": "C2/m", "property": "plasma frequency and Fermi velocity", "method": {"name": "r²SCAN", "program": "The DFT code and BoltzTraP2 26.3.1", "known_error": "In our tests on 28 metals, its plasma frequencies missed the measured ones by 13% in the median and were mostly too high, most of all in the magnets Fe and FeSn, at 1.7 and 2.6 times the measured."}, "notes": ["BoltzTraP2 interpolated the bands from 1760 irreducible k-points. The sums over the Fermi surface are at 300 K, without spin–orbit coupling. The plasma frequency is Drude's, unscreened. All electrons are taken to have one mean free path λ, which isn't calculated. Correlations that make electrons heavier are left out.", "These are the figures of the magnetic order that is given, and can change much with that order.", "The remaining notes are on the crystal's structure and ground state.", "r²SCAN puts the magnetic metals Cr, Fe and Co too low in energy beside many of their compounds, so one that has been made can seem unstable, most of all where that element is among its competing phases.", "r²SCAN can give a metal moments that are too large, or that the real one lacks, and can choose the wrong order."], "structure": {"cell": {"a": 12.258, "b": 4.199, "c": 4.996, "beta": 111.1}, "sites": [["V", "4i", 0.2255, 0, 0.106], ["V", "4i", 0.3361, 0, 0.6711], ["V", "4i", 0.4399, 0, 0.2329], ["Cr", "4i", 0.1142, 0, 0.5632], ["Ga", "2a", 0, 0, 0]], "relaxed_in": "r²SCAN", "starting_structure": "a calculated one from the Alexandria database"}, "values": {"plasma_frequency_eV": 1.75, "rms_fermi_velocity_1e5_m_per_s": 1.31, "resistivity_times_mean_free_path_1e-16_ohm_m2": 23.6, "lowest_plasma_frequency_eV": 1.67, "highest_plasma_frequency_eV": 1.8, "resistivity_times_mean_free_path_along_best_axis_1e-16_ohm_m2": 22.4, "resistivity_times_mean_free_path_along_worst_axis_1e-16_ohm_m2": 25.9}, "ground_state": {"method": "r²SCAN", "program": "dft", "energy_above_hull_meV_per_atom": 96, "magnetic_order": "antiferromagnetic"}, "notes_on_the_results": {"notes": ["The plasma frequency is 1.80 eV at 7° from the normal to the ab plane, 1.78 along b and 1.67 at 7° from a, with a root mean square of 1.75. On their own k-mesh, these sums have 0.92 states per eV and atom at the Fermi level.", "The resistivity times λ is 22.4 × 10⁻¹⁶ Ω m² at 13° from the normal to the ab plane, 22.8 along b and 25.9 at 13° from a, with a harmonic mean of 23.6."]}, "run_times": {"this_property": ["r²SCAN single point with band energies, 11 runs (18 atoms, 400 k-points, spin-polarised): from 42 s (bands at 88 k-points) to 2.2 min (bands at 440 k-points) on 16 vCPUs (AMD EPYC), summing to 18 min.", "BoltzTraP2, band interpolation and Boltzmann transport, 4 runs (18 atoms, 22 bands): from 6 s (88 irreducible k-points) to 22 s (1,760 irreducible k-points) on 4 vCPUs (AMD EPYC), summing to 41 s.", "Together these used 4.8 vCPU-hours."]}}